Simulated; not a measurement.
{"formula": "La3Pd2Al7", "space_group": "R-3m", "property": "electric field gradients and quadrupole couplings", "method": {"name": "r²SCAN", "program": "our DFT code", "known_error": "In our tests on 74 crystals, 83 quadrupole couplings of various elements lay typically 10% from the measured ones, and within 25% four times in five, though small ones can be far off."}, "notes": ["The gradients are for atoms at rest. Vzz is the tensor's principal value of largest size. A coupling is the size of eQVzz/h, for the isotope's tabulated quadrupole moment Q (Stone, IAEA, INDC(NDS)-0833, 2021). A site's number counts its element's sites in the structure's order.", "The gradient at Pd is what is left of large parts that cancel. In our repeats of gradients over 0.3 × 10²¹ V/m² that passed our other checks, our DFT code's and VASP's sizes differed by over a quarter at 3 of 36 sites of Pd and 12 of 55 of Pt."], "caution": "Some of these results are doubtful; see the notes after them.", "structure": {"cell": {"a": 5.641, "c": 26.725}, "sites": [["La", "3a", 0, 0, 0], ["La", "6c", 0, 0, 0.1453], ["Pd", "6c", 0, 0, 0.3365], ["Al", "3b", 0, 0, 0.5], ["Al", "18h", 0.1633, 0.8367, 0.2561]], "relaxed_in": "r²SCAN", "starting_structure": "a calculated one from the Alexandria database"}, "values": {"sites": {"La1": {"Vzz_1e21_V_per_m2": 13.8, "asymmetry": 0.0, "isotope": "139La", "quadrupole_coupling_size_MHz": 68.8, "highest_NQR_line_MHz": 14.7}, "La2": {"Vzz_1e21_V_per_m2": -6.42, "asymmetry": 0.0, "isotope": "139La", "quadrupole_coupling_size_MHz": 32.0, "highest_NQR_line_MHz": 6.85}, "Pd": {"Vzz_1e21_V_per_m2": -2.31, "asymmetry": 0.0, "isotope": "105Pd", "quadrupole_coupling_size_MHz": 36.8, "highest_NQR_line_MHz": 11.1}, "Al1": {"Vzz_1e21_V_per_m2": 2.01, "asymmetry": 0.0, "Vzz_axis": "along c", "isotope": "27Al", "quadrupole_coupling_size_MHz": 7.13, "highest_NQR_line_MHz": 2.14}, "Al2": {"Vzz_1e21_V_per_m2": -1.16, "asymmetry": 0.76, "Vzz_axis": "at 23° to its shortest bond (to Pd)", "isotope": "27Al", "quadrupole_coupling_size_MHz": 4.12, "highest_NQR_line_MHz": 1.13}}}, "ground_state": {"method": "r²SCAN", "program": "our DFT code", "energy_above_hull_meV_per_atom": 0, "magnetic_order": "none"}, "notes_on_the_results": {"notes": ["By Löwdin's projections, Al1's p orbital along the axis of Vzz holds 0.62 electrons, and the two across it 0.77 each on average; Al2's p orbital along the axis of Vzz holds 0.80 electrons, and the two across it 0.72 each on average. These counts move charge from anions to cations, so they compare only between sites with like neighbours, and to about 0.03 electron. In our tests an imbalance of under 0.2 electron followed the gradient poorly.", "At La1, La2 and Pd, a coarser mesh of k-points may change the gradient by up to a quarter, or by 0.04 × 10²¹ V/m² where it is small."]}, "run_times": {"this_property": ["Our DFT code, r²SCAN single point with electric field gradients (12 atoms, 864 k-points): 9 s on 16 vCPUs (AMD EPYC).", "Our DFT code, r²SCAN single point with electric field gradients (12 atoms, 392 k-points): 16 s on 4 vCPUs (AMD EPYC).", "Our DFT code, r²SCAN single point (12 atoms, 392 k-points): 24 s on 4 vCPUs (AMD EPYC).", "Together these used 5.1 vCPU-minutes."]}}